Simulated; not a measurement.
{"formula": "CoGeRuO6", "space_group": "P-31c", "property": "lattice thermal conductivity", "of": {"temperature_K": 600}, "method": {"name": "the phonons' Boltzmann equation with three-phonon, four-phonon and isotope scattering but none by electrons or spins, and wave-like tunnelling between branches, on forces from r²SCAN+U", "program": "The DFT code, phono3py 4.13 and FourPhonon 1.3, with our own scripts for the force constants", "known_error": "In our test on six metals, against the lattice's part in published calculations that have the electrons' scattering, three came within 15% and three were about 2 to 4 times too high, and four carbides and nitrides that we checked for their high values were 4 to 9 times too high."}, "notes": ["The crystal is taken as perfectly ordered, and any mixing of its elements on one kind of site, as in a solid solution, would usually lower the conductivity, and greatly if their masses differ widely.", "The conductivity is a mean over directions, for the perfect lattice as it is at 0 K, whether or not that survives to this temperature.", "The force constants were fitted to the forces in 78 randomly displaced supercells, without the long-range forces of Born charges, which need a gap.", "The forces are those of the ferrimagnetic state that was calculated, at 0 K. Heat that the spins carry is left out, and so is their scattering of phonons. That scattering would lower the lattice's part, above all where the spins are disordered.", "The strongest bonds set the cubic forces' share, which says little of a loosely held atom.", "The carriers' medians are weighted by the heat that each mode carries, and that of the free path needn't be the product of the other two. These medians follow whichever modes still carry the heat, so more scattering can raise them.", "Branches are counted from the lowest at each wavevector.", "The phonons' mesh has 405 wavevectors, and a listed mode's share of the heat is that of all its equivalent wavevectors together. The modes nearest Γ also stand for the longer waves that the mesh misses, so their shares, and those of the lowest frequencies, depend on the mesh.", "Tunnelling between branches is in the conductivity, and is left out of the shares of the heat and of the medians.", "The heat capacity and the diffusivity too are the vibrations' alone.", "The supercells' electrons are smeared by 0.2 eV, which weakens any anomaly that comes from the Fermi surface.", "Wavevectors q are in the reciprocal axes of the conventional cell.", "The remaining notes are on the crystal's structure and ground state.", "r²SCAN+U can choose the wrong magnetic order, or give one to a crystal that really has none."], "caution": "Some of these results are doubtful; see the notes after them.", "values": {"conductivity_W_per_m_K": 4.1, "conductivity_by_axis_W_per_m_K": {"a": 4.4, "b": 4.4, "c": 3.3}, "isotopically_pure_conductivity_W_per_m_K": 4.1, "conductivity_in_100_nm_grains_W_per_m_K": 3.2, "conductivity_by_axis_within_one_100_nm_grain_W_per_m_K": {"a": 3.5, "b": 3.5, "c": 2.6}, "frequency_below_which_heat_is_carried_in_100_nm_grains_cm-1": {"50%": 92, "90%": 219}, "percent_of_heat_by_the_lowest_three_branches_in_100_nm_grains": 57, "lattice_thermal_diffusivity_mm2_per_s": 1.1, "isochoric_heat_capacity_MJ_per_m3_K": 3.73, "heat_carriers": {"median_free_path_nm": 14, "median_speed_km_per_s": 3.5, "median_lifetime_ps": 4.2, "percent_of_heat_capacity_that_carries_half_the_heat": 0.72}, "frequency_below_which_heat_is_carried_cm-1": {"50%": 79, "90%": 204}, "percent_of_heat_by_frequency_cm-1": {"0 to 50": 23, "50 to 100": 38, "100 to 150": 20, "150 to 200": 8, "200 to 250": 5, "250 to 300": 3, "over 300": 4}, "percent_of_heat_by_branch": {"1": 15, "2": 28, "3": 21, "4": 6, "5": 9, "6": 1, "7 to 54": 19}, "modes_that_carry_the_most_heat": [{"branch": 2, "at": "q = (1/9, 0, 0)", "equivalent_wavevectors": 6, "frequency_cm-1": 34, "speed_km_per_s": 3.8, "lifetime_ps": 30, "percent_of_heat": 7.5}, {"branch": 3, "at": "q = (1/9, 0, 0)", "equivalent_wavevectors": 6, "frequency_cm-1": 62, "speed_km_per_s": 7.1, "lifetime_ps": 8.7, "percent_of_heat": 7.5}, {"branch": 2, "at": "q = (1/9, 0, 1/5)", "equivalent_wavevectors": 12, "frequency_cm-1": 43, "speed_km_per_s": 3.5, "lifetime_ps": 19, "percent_of_heat": 6.6}, {"branch": 3, "at": "q = (1/9, 0, 1/5)", "equivalent_wavevectors": 12, "frequency_cm-1": 74, "speed_km_per_s": 6.4, "lifetime_ps": 5.0, "percent_of_heat": 5.8}, {"branch": 3, "at": "q = (0, 0, 1/5)", "equivalent_wavevectors": 2, "frequency_cm-1": 45, "speed_km_per_s": 5.7, "lifetime_ps": 22, "percent_of_heat": 3.9}, {"branch": 1, "at": "q = (1/9, 0, 1/5)", "equivalent_wavevectors": 12, "frequency_cm-1": 42, "speed_km_per_s": 3.6, "lifetime_ps": 6.4, "percent_of_heat": 2.4}, {"branch": 2, "at": "q = (1/9, 0, 2/5)", "equivalent_wavevectors": 12, "frequency_cm-1": 63, "speed_km_per_s": 3.3, "lifetime_ps": 9.0, "percent_of_heat": 2.2}, {"branch": 5, "at": "q = (2/9, 0, 1/5)", "equivalent_wavevectors": 12, "frequency_cm-1": 127, "speed_km_per_s": 6.2, "lifetime_ps": 2.3, "percent_of_heat": 2.0}], "heat_capacity_weighted_anharmonic_linewidth_percent_of_frequency": 4.0, "cubic_forces_at_classical_thermal_displacements_percent_of_harmonic": 21, "four_phonon_percent_of_heat_carrying_phonons_scattering": 7, "tunnelling_percent_of_conductivity": 12}, "structure": {"cell": {"a": 4.956, "c": 8.634}, "sites": [["Co", "2b", 0, 0, 0], ["Ge", "2c", "1/3", "2/3", 0.25], ["Ru", "2d", "2/3", "1/3", 0.25], ["O", "12i", 0.0054, 0.3557, 0.1315]], "relaxed_in": "r²SCAN+U (U = 2.3 eV on Co)", "starting_structure": "a calculated one from the Alexandria database"}, "ground_state": {"method": "r²SCAN+U", "program": "dft", "energy_above_hull_meV_per_atom": 99, "magnetic_order": "ferrimagnetic"}, "notes_on_the_results": {"notes": ["Those differ slightly, which adds to the error of any difference between the runs, and can by itself fail a check.", "In r²SCAN+U the crystal has no gap, or one of under 0.1 eV. Heat that electrons carry, which is most of a good metal's, is left out, and so is their scattering of phonons. In our test, InAs, InSb and black phosphorus, whose calculated gaps are under 0.1 eV, came within 13% of their measured conductivities. Cu, TiC and θ-TaN came within 15% of the lattice's part in published calculations that have that scattering, but W was 4 times as high. Al was about 2 to 3.5 times as high as published even without it. TiN, HfN, TaC and NbC, which were checked for their high values, were 4 to 9 times as high as published lattice parts.", "The conductivity would be 7% higher without four-phonon scattering, and unchanged in the relaxation-time approximation.", "Our own correction for the longest sound waves, which phono3py's mesh samples poorly, gives 13% of the conductivity.", "The grains' walls are taken to scatter every phonon. The conductivity in grains includes 0.47 W/(m K) of tunnelling, which was calculated again with the walls' scattering added to the modes' widths. The values by axis within one grain include tunnelling.", "Tunnelling isn't calculated again for the mean values without four-phonon scattering and with one isotope of each element, but is held at 0.47 W/(m K).", "By the fitted force constants, the lowest optical mode at Γ is 100 cm⁻¹, moving the atoms mostly perpendicular to c, with 39% of its kinetic energy on Ru, 32% on Ge and 29% on O; and the lowest mode of the waves that double the cell, at A, is 62 cm⁻¹, moving the atoms mostly perpendicular to c, with 33% of its kinetic energy on Ru, 28% on O, 25% on Ge and 14% on Co. A mode can be low because its atoms are heavy, so these shares needn't show which atom is held most loosely.", "At 600 K its phonons are strongly damped. Heat then also shifts their frequencies, which is left out, and can change the value by a third or more.", "A separate calculation of its harmonic spectrum, by frozen waves, found no imaginary mode at its own wavevectors.", "The remaining notes are on the crystal's structure and ground state.", "The Co and Ru ions lie on a symmetry axis and, by a rough count from the net moment, may have their d level partly filled, and no run started from a Jahn–Teller distortion that alternates from ion to ion. So r²SCAN+U could have missed a gap that needs such a distortion, or an order of the orbitals or charges.", "The crystal comes out as a metal with its U, which suits insulators: a U favours moments, and an order of charges or orbitals that would open a gap can be missed.", "The ground state leaves out spin–orbit coupling, which is strong on Ru, and can change or remove the moments, and with them the order and any gap."]}, "run_times": {"this_property": ["Drawing of randomly displaced supercells: 2 s on 4 vCPUs (AMD EPYC).", "r²SCAN+U single point, 79 runs (spin-polarised): from 69 s (54 atoms, 3×3×3 k-mesh) to 11 min (90 atoms, 48 k-points) on 16 vCPUs, summing to 5.5 h.", "r²SCAN+U single point, with its SCF unconverged, 2 runs (spin-polarised): 36 min (72 atoms, 3×3×3 k-mesh) and 83 min (90 atoms, 30 k-points) on 16 vCPUs (Intel Xeon).", "r²SCAN+U single point, 2 runs (spin-polarised): 27 min (72 atoms, 3×3×3 k-mesh) and 66 min (90 atoms, 30 k-points) on 32 vCPUs (Intel Xeon).", "r²SCAN+U single point (90 atoms, 30 k-points, spin-polarised): 46 min on 16 vCPUs (Intel Xeon).", "phono3py and FourPhonon, phonon Boltzmann transport with three-phonon scattering and randomly sampled four-phonon processes, after a fit of force constants to given forces (18 atoms, 405 three-phonon q-points): 4.2 min on 16 vCPUs (Intel Xeon).", "Together these used 182 vCPU-hours."]}}